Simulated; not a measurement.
{"formula": "AgZnIn10S16", "space_group": "P-4m2", "property": "relaxed structure and formation energy", "method": {"name": "r²SCAN", "program": "dft", "known_error": "On compounds other than oxides and halides in our tests, it missed measured formation enthalpies by 0.06 eV per atom and volumes by 1.6% on average. Its competing phases and elements may have used any of our builds. Put on one zero, their energies agreed within 0.13 meV per atom in nine of ten, but about one magnetic run in fifty ended in another state."}, "notes": ["A learned potential took the relaxation's first steps, and DFT finished it. No distortion of lower symmetry was looked for, except any that an order of spins or orbitals brings, so the crystal may be unstable against one.", "The hull is built from a list of measured and predicted phases of these elements, in the same method. Most of those were relaxed by a learned potential and then loosely by DFT, which in a few left the potential's cell as it was.", "In our tests the cohesive energies of 22 transition metals missed by 0.4 eV per atom on average, and a compound carries its elements' errors in proportion.", "The states at the Fermi level are averaged over about 0.1 eV.", "A label such as In1 counts that element's sites, in the structure's order.", "Our list of phases has no other structure of this formula, so none was compared."], "structure": {"cell": {"a": 7.679, "c": 10.908}, "sites": [["Ag", "1a", 0, 0, 0], ["Zn", "1c", 0.5, 0.5, 0.5], ["In", "2g", 0, 0.5, 0.2485], ["In", "4j", 0.2576, 0, 0.3748], ["In", "4k", 0.2433, 0.5, 0.8684], ["S", "4j", 0.2321, 0, 0.6154], ["S", "4j", 0.2668, 0, 0.1391], ["S", "4k", 0.2452, 0.5, 0.6249], ["S", "4k", 0.2685, 0.5, 0.1144]], "relaxed_in": "r²SCAN", "before_relaxation": {"source": "a guess, made by putting other elements into another crystal's structure, and relaxing or resizing it with learned potentials", "space_group": "P-4m2", "cell": {"a": 7.658, "c": 10.844}, "sites": [["Ag", "1a", 0, 0, 0], ["Zn", "1c", 0.5, 0.5, 0.5], ["In", "2g", 0, 0.5, 0.248], ["In", "4j", 0.2595, 0, 0.374], ["In", "4k", 0.2407, 0.5, 0.8671], ["S", "4j", 0.2335, 0, 0.6169], ["S", "4j", 0.2657, 0, 0.1384], ["S", "4k", 0.245, 0.5, 0.6241], ["S", "4k", 0.2672, 0.5, 0.1155]]}}, "values": {"formation_energy_eV_per_atom": -0.746, "energy_above_hull_meV_per_atom": 11, "cohesive_energy_eV_per_atom": 3.45, "band_gap_eV": 0.0, "states_at_fermi_level_per_eV_per_atom": 0.13, "unenhanced_sommerfeld_coefficient_mJ_per_K2_per_mol_of_atoms": 0.3, "density_g_per_cm3": 4.74, "volume_Å3_per_atom": 22.97, "magnetic_order": "none", "dimensions_of_bonding": 3, "is_polar": false, "nearest_neighbours_Å": {"Zn–S": 2.38, "In–S": 2.53, "Ag–S": 2.55}, "neighbours": {"Ag": "4 S at 2.55 Å [AgS₄ tetrahedron]", "Zn": "4 S at 2.38 Å [ZnS₄ tetrahedron]", "In1": "4 S (2 at 2.53 and 2 at 2.54 Å) [InS₄ tetrahedron]", "In2 and In3": "6 S at 2.57 to 2.69 Å [InS₆ octahedron, angles 83 to 95°]", "S1 and S4": "4 In at 2.53 to 2.69 Å", "S2": "1 Ag at 2.55 Å and 3 In (1 at 2.57 and 2 at 2.59 Å)", "S3": "1 Zn at 2.38 Å and 3 In (2 at 2.65 and 1 at 2.66 Å)"}, "shortest_distances_of_other_pairs_Å": {"In–In": 3.72}, "lowest_mixture_of_other_formulas": [{"formula": "AgIn5S8", "space_group": "F-43m", "share_of_atoms": 0.5, "formation_energy_eV_per_atom": -0.725, "structure_is_from": "the Materials Project"}, {"formula": "In2S3", "space_group": "I4_1/amd", "share_of_atoms": 0.357, "formation_energy_eV_per_atom": -0.767, "structure_is_from": "the Materials Project"}, {"formula": "ZnS", "space_group": "F-43m", "share_of_atoms": 0.071, "formation_energy_eV_per_atom": -0.982, "structure_is_from": "the Materials Project"}, {"formula": "InS", "space_group": "P6_3/mmc", "share_of_atoms": 0.071, "formation_energy_eV_per_atom": -0.707, "structure_is_by_analogy": true}], "energy_above_that_mixture_meV_per_atom": 11}, "notes_on_the_results": {"notes": ["Through its 4 S, Ag shares corners with 12 In. Through its 4 S, Zn shares corners with 12 In. Through its 4 S, In1 shares corners with 12 In (In–S–In 120 to 122°). Through its 6 S, In2 shares edges with 6 In, and corners with 1 Ag, 2 Zn and 3 In (In–S–In 121 to 122°). Through its 6 S, In3 shares edges with 6 In, and corners with 2 Ag, 1 Zn and 3 In (In–S–In 120 to 121°).", "The formation energy is relative to fcc Ag, hcp Zn, tetragonal In and orthorhombic S₈.", "The InS in the mixture lies 5 meV per atom below a measured form, which is in space group Pnnm (COD 1540925).", "The relaxed crystal is itself among the listed phases, one built by analogy with a form of AgCuIn₁₀S₁₆.", "No lower state came from starting with parallel spins.", "Its Fermi level lies about 1.3 eV above a gap of about 0.6 eV, with 1 electron between them for every 28 atoms."]}, "run_times": {"relaxation_and_ground_state": ["The learned potential PET-MAD, first guess at the structure, which DFT may not use (28 atoms): 13 s on 4 vCPUs (Intel Xeon).", "r²SCAN single point, 2 runs (28 atoms): 33 s (64 k-points, light settings) and 48 s (3×3×3 k-mesh, spin-polarised) on 4 vCPUs (Intel Xeon).", "r²SCAN single point, 4 runs (28 atoms): from 14 s (64 k-points, spin-polarised, light settings) to 71 s (150 k-points, spin-polarised) on 16 vCPUs (Intel Xeon), summing to 2.4 min.", "r²SCAN relaxation (28 atoms, 64 k-points, 6 steps): 36 s on 16 vCPUs (Intel Xeon).", "r²SCAN single point with band energies (28 atoms, 72 k-points, bands at 61 k-points): 60 s on 16 vCPUs (Intel Xeon).", "Together these used 70 vCPU-minutes."]}}